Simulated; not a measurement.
{"formula": "Ti4CoAg", "space_group": "P4/mmm", "property": "magnetic ground state among collinear orders", "method": {"name": "r²SCAN", "program": "dft", "known_error": "On metals of V to Ni other than oxides and halides in our tests, it told rightly whether a magnet has a net moment or is an antiferromagnet in 82 of 96, made strong magnets' net moments 14% too large on average, and gave moments to 13 of 22 that have no magnetic order. Its competing phases and elements may have used any of our builds. Put on one zero, their energies agreed within 0.13 meV per atom in nine of ten, but about one magnetic run in fifty ended in another state."}, "notes": ["The moments are spins alone, and a site's is that within a sphere whose radius is about 0.4 of its atom's shortest bond.", "A label such as Ti1 counts that element's sites, in the structure's order.", "The polarisation is averaged over about 0.1 eV.", "Moments that are too large can reverse the polarisation's sign, as they do in iron.", "r²SCAN puts the magnetic metals Cr, Fe and Co too low in energy beside many of their compounds, so one that has been made can seem unstable, most of all where that element is among its competing phases.", "In our tests r²SCAN made most magnetic metals' net moments too large, a few by over half. A weak moment can be several times too large, and even a large one may not be real."], "caution": "Some of these results are doubtful; see the notes after them.", "values": {"magnetic_order": "ferromagnetic", "kind_of_order_is_decided_in_this_method": false, "net_moment_μB_per_formula_unit": 0.52, "magnetisation_T": 0.065, "site_moments_μB": {"Ti1": -0.06, "Ti2": -0.14, "Co": 1.2}, "spin_polarisation_at_fermi_level_percent": 6, "list_of_orders": [{"order": "spins opposed in none of the Co–Co pairs at 2.97 Å and all at 10.75 Å", "energy_meV_per_magnetic_atom": -0.3}, {"order": "parallel spins", "energy_meV_per_magnetic_atom": 0}, {"order": "spins opposed in none of the Co–Co pairs at 2.97 Å and half at 10.75 Å", "energy_meV_per_magnetic_atom": 1.6}, {"order": "spins opposed in 1/4 of the Co–Co pairs at 2.97 Å and none at 10.75 Å", "energy_meV_per_magnetic_atom": 47}, {"order": "spins opposed in all of the Co–Co pairs at 2.97 Å and none at 10.75 Å", "energy_meV_per_magnetic_atom": 95}]}, "structure": {"cell": {"a": 2.966, "c": 10.747}, "sites": [["Ti", "2g", 0, 0, 0.3123], ["Ti", "2h", 0.5, 0.5, 0.1402], ["Co", "1a", 0, 0, 0], ["Ag", "1d", 0.5, 0.5, 0.5]], "relaxed_in": "r²SCAN", "starting_structure": "a calculated one, made by putting other elements into a structure from the Materials Project or the Crystallography Open Database and relaxing it with the learned potential PET-OMat"}, "ground_state": {"method": "r²SCAN", "program": "dft", "energy_above_hull_meV_per_atom": 1}, "notes_on_the_results": {"notes": ["By their coarse meshes of k-points, the list's energies can be several meV off.", "The magnetic order is undecided, since the lowest states are too close to rank with confidence. One of them has opposed spins and no net moment, and the values are for another.", "This is the lowest state found from ten collinear starts. The list's distances and energies, per Co, are from rougher runs with fewer k-points, on the structure relaxed from parallel spins. With the full k-points, and relaxed only where that promised a gain, the best other state lies 0.7 meV per Co higher. The list leaves out further states, from +48 up."]}}